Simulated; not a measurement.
{"formula": "Pu2F5", "space_group": "Ibam", "property": "relaxed structure and formation energy", "method": {"name": "r²SCAN", "program": "dft", "known_error": "On compounds of Pa to Cm in our tests, with or without rVV10, it missed over 50 measured formation enthalpies by 0.07 to 0.08 eV per atom and 147 volumes by 2.2% on average."}, "notes": ["A learned potential took the relaxation's first steps, and DFT finished it. No distortion of lower symmetry was looked for, except any that an order of spins or orbitals brings, so the crystal may be unstable against one.", "The values with spin–orbit coupling rest on a further run, with no atom moved and the spins started along c. All the others leave it out. With Pa to Cm we haven't tested the coupling's effect on the formation energy against measurement, and it can differ much between functionals and between programs.", "The hull is built from a list of measured and predicted phases of these elements, in the same method. Most of those were relaxed by a learned potential and then loosely by DFT, which in a few left the potential's cell as it was.", "In our tests the cohesive energies of Th to Cm missed by up to 1 eV per atom.", "The density takes Pu's mass number as 244.", "A label such as F1 counts that element's sites, in the structure's order.", "Our list of phases has no other structure of this formula, so none was compared.", "A partly filled 5f shell has several states in r²SCAN, and a calculation can end in one that is up to 0.1 eV per atom above the lowest, with another gap and another ranking of the magnetic orders. In our tests, r²SCAN's volumes for metals with moments on plutonium ran from 6% too small to 10% too large.", "The moments on plutonium are the spins alone, without the orbital moment, which opposes the spin and is usually as large or larger. The real moments on plutonium, and their order, may be quite different, and in many such metals they vanish. With five 5f electrons plutonium's real moment is about 1 μB at most, and with six it is zero, so a larger spin here doesn't mean a larger real moment.", "Plutonium has no stable isotope, so this crystal is radioactive.", "Without a U, r²SCAN can turn an insulating oxide or halide with moments into a metal.", "r²SCAN can give a metal moments that are too large, or that the real one lacks, and can choose the wrong order."], "caution": "Some of these results are doubtful; see the notes after them.", "structure": {"cell": {"a": 6.072, "b": 12.023, "c": 5.231}, "sites": [["Pu", "8j", 0.2425, 0.3779, 0], ["F", "4a", 0, 0, 0.25], ["F", "8g", 0, 0.2405, 0.25], ["F", "8j", 0.1522, 0.5794, 0]], "relaxed_in": "r²SCAN", "before_relaxation": {"source": "a calculated one from the Alexandria database", "space_group": "Ibam", "cell": {"a": 6.109, "b": 12.119, "c": 5.299}, "sites": [["Pu", "8j", 0.2433, 0.3784, 0], ["F", "4a", 0, 0, 0.25], ["F", "8g", 0, 0.2381, 0.25], ["F", "8j", 0.1506, 0.5795, 0]]}}, "values": {"formation_energy_eV_per_atom": -3.996, "energy_above_hull_meV_per_atom": 0, "cohesive_energy_eV_per_atom": 5.55, "band_gap_eV": 0.0, "states_at_fermi_level_per_eV_per_atom": 1.26, "unenhanced_sommerfeld_coefficient_mJ_per_K2_per_mol_of_atoms": 2.97, "density_g_per_cm3": 10.14, "volume_Å3_per_atom": 13.64, "magnetic_order": "antiferromagnetic", "kind_of_order_is_decided_in_this_method": true, "net_moment_μB_per_formula_unit": 0.0, "formation_energy_with_spin_orbit_eV_per_atom": -3.922, "band_gap_with_spin_orbit_eV": 0.0, "states_at_fermi_level_with_spin_orbit_per_eV_per_atom": 1.24, "dimensions_of_bonding": 3, "is_polar": false, "nearest_neighbours_Å": {"Pu–F": 2.45}, "neighbours": {"Pu": "10 F at 2.45 to 2.72 Å", "F1": "4 Pu at 2.51 Å", "F2": "4 Pu (2 at 2.49 and 2 at 2.57 Å)", "F3": "4 Pu (1 at 2.45, 1 at 2.48 and 2 at 2.72 Å)"}, "shortest_distances_of_other_pairs_Å": {"Pu–Pu": 3.93}, "lowest_mixture_of_other_formulas": [{"formula": "PuF3", "space_group": "P6_3cm", "share_of_atoms": 0.952, "formation_energy_eV_per_atom": -4.194, "structure_is_by_analogy": true}, {"formula": "Pu", "space_group": "C2/m", "share_of_atoms": 0.048, "formation_energy_eV_per_atom": -0.025, "lies_below_the_elements_reference": true, "structure_is_from": "the Materials Project"}], "energy_above_that_mixture_meV_per_atom": -1}, "notes_on_the_results": {"notes": ["The states at the Fermi level are averaged over about 0.1 eV. Its bands overlap so little that this average may be what gives it most of them, so they and the Sommerfeld coefficient are only rough.", "Through its 10 F, Pu shares faces with 4 Pu, edges with 8 Pu, and corners with 2 Pu.", "The formation energy is relative to distorted δ-Pu (not its usual form, antiferromagnetic in r²SCAN, unlike the real metal) and F₂ molecules.", "The relaxed crystal is itself among the listed phases, one from Alexandria.", "Any gap is under 0.05 eV, as the valence and conduction bands touch or nearly do. DFT can miss strong correlation in the 5f bands of plutonium, so the real states at the Fermi level may be quite different."]}, "run_times": {"relaxation_and_ground_state": ["The learned potential PET-OMat, first guess at the structure, which DFT may not use (14 atoms): 13 s on 4 vCPUs (Intel Xeon).", "r²SCAN single point, 7 runs (14 atoms, spin-polarised): from 79 s to 4.6 min (both of those: 96 k-points, light settings) on 4 vCPUs (Intel Xeon), summing to 15 min.", "r²SCAN single point, 11 runs (spin-polarised): from 36 s (28 atoms, 48 k-points, light settings) to 5.4 min (14 atoms, 480 k-points) on 16 vCPUs, summing to 20 min.", "r²SCAN relaxation, 2 runs (14 atoms, spin-polarised): 2.9 min (480 k-points, 5 steps) and 3.0 min (240 k-points, 6 steps) on 16 vCPUs.", "r²SCAN single point with band energies (14 atoms, 480 k-points, bands at 324 k-points, spin-polarised): 84 s on 16 vCPUs (AMD EPYC).", "r²SCAN single point with density of states (14 atoms, 135 k-points, 1,080-point k-mesh for the density of states, spin-polarised): 88 s on 16 vCPUs (Intel Xeon).", "r²SCAN+SOC single point with density of states (14 atoms, 135 k-points, 1,080-point k-mesh for the density of states): 3.8 min on 16 vCPUs (Intel Xeon).", "Together these used 9.6 vCPU-hours."]}}